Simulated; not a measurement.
{"formula": "Ga3Bi", "space_group": "P6_3/mmc", "property": "electric field gradients and quadrupole couplings", "method": {"name": "r²SCAN", "program": "dft", "known_error": "In our tests on 74 crystals, 83 quadrupole couplings of various elements lay typically 10% from the measured ones, and within 25% four times in five, though small ones can be far off."}, "notes": ["The gradients are for atoms at rest. Vzz is the tensor's principal value of largest size. A coupling is the size of eQVzz/h, for the isotope's tabulated quadrupole moment Q (Stone, IAEA, INDC(NDS)-0833, 2021, and for Bi arXiv:2503.19488). The gradients are calculated with harder PAW data than usual, which can change the gradients at elements other than Bi by about a tenth.", "Spin–orbit coupling is left out, which can move the gradients at and beside Bi. In our tests it moved some heavy elements' by next to nothing, and Bi's in Bi₂Se₃ by over half."], "caution": "Some of these results are doubtful; see the notes after them.", "values": {"sites": {"Ga": {"Vzz_1e21_V_per_m2": -5.84, "asymmetry": 0.38, "isotope": "69Ga", "quadrupole_coupling_size_MHz": 24.2, "highest_NQR_line_MHz": 12.4}, "Bi": {"Vzz_1e21_V_per_m2": -6.13, "asymmetry": 0.0, "Vzz_axis": "along c", "isotope": "209Bi", "quadrupole_coupling_size_MHz": 62.5, "highest_NQR_line_MHz": 10.4}}}, "structure": {"cell": {"a": 7.252, "c": 4.007}, "sites": [["Ga", "6h", 0.85, 0.7, 0.25], ["Bi", "2c", "1/3", "2/3", 0.25]], "relaxed_in": "r²SCAN", "starting_structure": "a calculated one from the Alexandria database"}, "ground_state": {"method": "r²SCAN", "program": "dft", "energy_above_hull_meV_per_atom": 207, "magnetic_order": "none"}, "notes_on_the_results": {"notes": ["At Bi, a coarser mesh of k-points changes the gradient by 10%.", "By Löwdin's projections, Bi's p orbital along the axis of Vzz holds 1.00 electrons, and the two across it 0.95 each on average. These counts move charge from anions to cations, so they compare only between sites with like neighbours, and to about 0.03 electron. In our tests an imbalance of under 0.2 electron followed the gradient poorly.", "At Ga, a coarser mesh of k-points may change the gradient by up to a quarter, or by 0.04 × 10²¹ V/m² where it is small.", "The remaining notes are on the crystal's structure and ground state.", "The crystal's relaxation moved far from the starting structure."]}, "run_times": {"this_property": ["r²SCAN single point with electric field gradients (8 atoms, 2,880 k-points, 800 eV cutoff): 56 s on 16 vCPUs (Intel Xeon).", "r²SCAN single point with electric field gradients (8 atoms, 1,296 k-points, 800 eV cutoff): 1.7 min on 4 vCPUs (Intel Xeon).", "r²SCAN single point (8 atoms, 637 k-points): 26 s on 4 vCPUs (Intel Xeon).", "Together these used 23 vCPU-minutes."]}}